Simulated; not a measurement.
{"formula": "LuFe2B2", "space_group": "I4/mmm", "property": "magnetic moments under pressure", "method": {"name": "r²SCAN, from cells of slightly less and more volume with the shape and atoms relaxed, at 0 K", "program": "dft", "known_error": "In our tests of r²SCAN on three strongly magnetic metals, the net moment's fall with pressure was within 12% of the measured one in two of them, but three times too small in YFe₂, and in 29 crystals whose d ln m/d ln V was 1 or more, another meta-GGA found no magnetic order in half, and typically differed by a factor of two in the rest."}, "notes": ["The remaining notes are on the crystal's structure and ground state.", "r²SCAN puts the magnetic metals Cr, Fe and Co too low in energy beside many of their compounds, so one that has been made can seem unstable, most of all where that element is among its competing phases.", "r²SCAN can give a metal moments that are too large, or that the real one lacks, and can choose the wrong order."], "structure": {"cell": {"a": 3.436, "c": 9.322}, "sites": [["Lu", "2a", 0, 0, 0], ["Fe", "4d", 0, 0.5, 0.25], ["B", "4e", 0, 0, 0.394]], "relaxed_in": "r²SCAN", "starting_structure": "a calculated one from the Materials Project"}, "values": {"log_moment_slope_with_log_volume": 0.99, "hydrostatic_bulk_modulus_GPa": 194}, "ground_state": {"method": "r²SCAN", "program": "dft", "energy_above_hull_meV_per_atom": 43, "magnetic_order": "ferromagnetic"}, "notes_on_the_results": {"notes": ["With 2% less and more volume (steps of 0.02 in ln V), and the shape and atoms relaxed, in the same magnetic order, the pressure changes by +4.06 and −3.71 GPa, which is a bulk modulus of 194 GPa. Each 1% of volume changes a by 0.30% and c by 0.39%.", "The integral of the spin density's size, which is 0.90 μB per atom, changes by −1.95% when squeezed and by +2.03% when stretched, so d ln m/d ln V is 0.99. The net moment changes by −0.028 and +0.031 μB per formula unit."]}, "run_times": {"this_property": ["r²SCAN relaxation in a fixed cell, 5 runs (5 atoms, 1,600 k-points, spin-polarised): from 8 s (1 step) to 11 s (3 steps) on 16 vCPUs (AMD EPYC), summing to 50 s."]}}